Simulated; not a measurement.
{"formula": "Ag2SnSe2S", "space_group": "Cmc2_1", "property": "band gap under pressure", "method": {"name": "r²SCAN+rVV10, from cells of slightly less and more volume with the shape and atoms relaxed, at 0 K", "program": "dft", "known_error": "In our tests of r²SCAN on nine mostly stiff crystals without moments, the gap's dE/d ln V was on average 1.0 eV from the measured one and its dE/dP 7 meV per GPa, though a soft crystal's error per GPa can be many times that."}, "notes": ["The remaining notes are on the crystal's structure and ground state.", "The ground state's two gaps alone don't show whether spin–orbit coupling has inverted the bands.", "r²SCAN+rVV10 puts Cu's and Ag's filled d levels too high, so such a compound's gap is typically 0.6 to 1.1 eV too narrow, and can close."], "caution": "Some of these results are doubtful; see the notes after them.", "values": {"gap_slope_with_pressure_meV_per_GPa": 7.9, "gap_slope_with_log_volume_eV": -0.37, "least_direct_gap_slope_with_log_volume_eV": -1.82, "hydrostatic_bulk_modulus_GPa": 46.1}, "structure": {"cell": {"a": 12.493, "b": 7.324, "c": 6.826}, "sites": [["Ag", "8b", 0.1465, 0.1598, 0], ["Sn", "4a", 0, 0.3315, 0.4779], ["Se", "8b", 0.1699, 0.178, 0.3801], ["S", "4a", 0, 0.3517, 0.8466]], "relaxed_in": "r²SCAN+rVV10", "starting_structure": "a calculated one from the Alexandria database"}, "ground_state": {"method": "r²SCAN+rVV10", "program": "dft", "energy_above_hull_meV_per_atom": 39, "band_gap_eV": 0.23, "band_gap_with_spin_orbit_eV": 0.22, "magnetic_order": "none"}, "notes_on_the_results": {"notes": ["With 1% less and more volume (steps of 0.01 in ln V), and the shape and atoms relaxed, the pressure changes by +0.47 and −0.46 GPa, which is a bulk modulus of 46.1 GPa. Each 1% of volume changes a by 0.66%, b by 0.13% and c by 0.21%.", "The r²SCAN+rVV10 gap changes by +4 meV when squeezed and by −3 meV when stretched, so dE/d ln V is −0.37 eV and dE/dP is 7.9 meV per GPa.", "The least direct gap changes by +20 meV when squeezed and by −17 meV when stretched, so its dE/d ln V is −1.82 eV and its dE/dP is 39.4 meV per GPa.", "A slope of under 1 eV in the volume is within the method's error, so even its sign is unsure.", "Spin–orbit coupling may invert the bands, and these values, which leave it out, could then be far off."]}, "run_times": {"this_property": ["r²SCAN+rVV10 relaxation in a fixed cell, 8 runs (12 atoms, 120 k-points): from 13 s (1 step) to 36 s (5 steps) on 16 vCPUs (AMD EPYC), summing to 3.1 min.", "r²SCAN+rVV10 single point with band energies, 3 runs (12 atoms, bands at 84 k-points): from 16 s to 18 s (both of those: 72 k-points) on 16 vCPUs (AMD EPYC), summing to 52 s.", "Together these used 64 vCPU-minutes."]}}